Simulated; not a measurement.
{"formula": "BaLaAgS3", "space_group": "C2/m", "property": "electric field gradients and quadrupole couplings", "method": {"name": "r²SCAN+rVV10", "program": "dft", "known_error": "In our tests on 74 crystals, 83 quadrupole couplings of various elements lay typically 10% from the measured ones, and within 25% four times in five, though small ones can be far off."}, "notes": ["The gradients are for atoms at rest. Vzz is the tensor's principal value of largest size. A coupling is the size of eQVzz/h, for the isotope's tabulated quadrupole moment Q (Stone, IAEA, INDC(NDS)-0833, 2021). A site's number counts its element's sites in the structure's order.", "The remaining notes are on the crystal's structure and ground state.", "r²SCAN+rVV10 puts Cu's and Ag's filled d levels too high, so such a compound's gap is typically 0.6 to 1.1 eV too narrow, and can close."], "caution": "Some of these results are doubtful; see the notes after them.", "values": {"sites": {"Ag": {"Vzz_1e21_V_per_m2": -5.19, "asymmetry": 0.41}, "Ba": {"Vzz_1e21_V_per_m2": 4.13, "asymmetry": 0.8, "isotope": "137Ba", "quadrupole_coupling_size_MHz": 23.6, "highest_NQR_line_MHz": 13.0}, "La": {"Vzz_1e21_V_per_m2": 2.58, "asymmetry": 0.99, "isotope": "139La", "quadrupole_coupling_size_MHz": 12.8, "highest_NQR_line_MHz": 2.46}, "S1": {"Vzz_1e21_V_per_m2": 9.81, "asymmetry": 0.08, "isotope": "33S", "quadrupole_coupling_size_MHz": 16.5, "highest_NQR_line_MHz": 8.24}, "S2": {"Vzz_1e21_V_per_m2": -8.28, "asymmetry": 0.16, "isotope": "33S", "quadrupole_coupling_size_MHz": 13.9, "highest_NQR_line_MHz": 6.98}, "S3": {"Vzz_1e21_V_per_m2": -0.28, "asymmetry": 0.03, "isotope": "33S", "quadrupole_coupling_size_MHz": 0.471, "highest_NQR_line_MHz": 0.235}, "S4": {"Vzz_1e21_V_per_m2": 4.46, "asymmetry": 0.13, "isotope": "33S", "quadrupole_coupling_size_MHz": 7.49, "highest_NQR_line_MHz": 3.75}}}, "structure": {"cell": {"a": 18.021, "b": 4.197, "c": 8.59, "beta": 103.97}, "sites": [["Ag", "4i", 0.0199, 0, 0.7086], ["Ba", "4i", 0.3678, 0, 0.9305], ["La", "4i", 0.3367, 0, 0.4135], ["S", "2a", 0, 0, 0], ["S", "2d", 0, 0.5, 0.5], ["S", "4i", 0.1717, 0, 0.3603], ["S", "4i", 0.1756, 0, 0.8189]], "relaxed_in": "r²SCAN+rVV10", "starting_structure": "a calculated one from the Open Quantum Materials Database"}, "ground_state": {"method": "r²SCAN+rVV10", "program": "dft", "energy_above_hull_meV_per_atom": 37, "magnetic_order": "none"}, "notes_on_the_results": {"notes": ["Where the asymmetry is near 1, Vzz's sign and axis say little.", "The remaining notes are on the crystal's structure and ground state.", "The crystal lies 37 meV per atom above another structure of this formula, one from OQMD in space group Pnma."]}, "run_times": {"this_property": ["r²SCAN+rVV10 single point with electric field gradients (12 atoms, 135 k-points): 11 s on 16 vCPUs (AMD EPYC)."]}}